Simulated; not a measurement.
{"series": "Water molecules in amorphous In–Ga–Zn oxide (In:Ga:Zn = 3:2:1)", "what_changes": "the site", "about": "These values are gathered from the members' own records, and the series may have further members that aren't given here. A pair of members is compared in the methods that have both. The methods disagree on it if two put it in opposite orders, each by more than any stated margin, and it's otherwise too close to tell if one is within that margin. Signs are counted likewise. A percentage is null where the mean size is within the margin. Agreement between methods doesn't show that they're right.", "quantities": [{"quantity": "the formation energy at charge 0, as two hydroxyls, in eV", "methods_and_checks": ["Plane-wave PAW DFT in our DFT code, in periodic amorphous cells of about 72 metal atoms that a learned potential quenched and r²SCAN relaxed. r²SCAN found the structures, and the hybrids are single points there. DD-PBE0 has 1/ε∞ of exact exchange, and HISS is a double range-separated hybrid. Each site is an O that was chosen beside its cell's widest void. \"HSE06, relaxed\" is no single point, but has each structure converged again in HSE06. At each charge DFT relaxed starting structures about the site. Where a first round of those gave a form of the wanted sort, with an even number of electrons, a learned potential proposed more. The lowest form of that sort was taken, which needn't be the lowest in the cell. Where hops were searched, it then settled, step by step, into any lower minimum that it reaches with its charge kept, either over less than 0.2 eV or, if that minimum is no hop away, by a way no higher than its lowest hop. The film wasn't annealed about it. Only the neutral molecule was searched, whole or split into two hydroxyls. For those, each H in turn was also tried on every O within 6 Å of the chosen one, so they needn't be neighbours. The first starts lay within about 3.5 Å of the chosen O, and were followed wherever they relaxed to. No dispersion correction was added, which would lower a molecule's energy in the film. Its turning and rattling are treated as harmonic vibrations, which is crude in a wide void. A formation energy counts from the free molecule at rest. A site that has no such form, as one that traps nothing, has no value. At 30 sites of ten such defects in three compositions, r²SCAN's search was repeated with up to twice the starts and other random shakes. Of their 55 forms, 51 kept their energy within 0.05 eV. The other four differed by 0.3 to 0.5 eV (20 to 35% of r²SCAN's mean gap), two each way, so a search can miss a lower form. In cells four times as large, relaxed again in r²SCAN at the lower cutoff and with no new search, 55 formation energies moved by 0.13 eV, and 39 levels by 0.12 (root mean squares; both about 9% of that gap). Those of charged added O, of two holes and of two trapped electrons moved by up to 0.5. At the same structures, 16 r²SCAN levels differed in VASP by 0.04 eV, and 47 formation energies by 0.08 (root mean squares; 3 and 6% of that gap). No energy or level of this defect in an amorphous film was compared with a measurement, so those and their trends with composition are unchecked. In crystals, the enthalpies of making Zn(OH)₂, GaOOH and In(OH)₃ from their metals' oxides and water vapour were compared with measured ones, at 298 K and with r²SCAN's harmonic modes. HSE06's were 20% off (0.14 eV for each H₂O; a root mean square), within our bar of 0.2 eV, DD-PBE0's 19%, HISS's 18% and r²SCAN's 6%. HSE06's changes between metals were off by 97% of the measured changes (0.2 eV), which misses our bar of 50%, mostly as it binds GaOOH's water too weakly. The other hybrids' were about as far off, and r²SCAN's by 25%."], "members": [{"member": "cell 1, site 126", "r²SCAN": -1.54, "HSE06": -1.2, "DD-PBE0": -1.24, "HISS": -1.38, "HSE06, relaxed": -1.19}, {"member": "cell 2, site 89", "r²SCAN": -1.3, "HSE06": -0.89, "DD-PBE0": -0.92, "HISS": -1.01, "HSE06, relaxed": -0.86}, {"member": "cell 3, site 88", "r²SCAN": -1.27, "HSE06": -1.05, "DD-PBE0": -1.1, "HISS": -1.35, "HSE06, relaxed": -1.07}, {"member": "cell 4, site 107", "r²SCAN": -1.51, "HSE06": -1.18, "DD-PBE0": -1.21, "HISS": -1.3, "HSE06, relaxed": -1.17}, {"member": "cell 5, site 151", "r²SCAN": -0.63, "HSE06": -0.26, "DD-PBE0": -0.29, "HISS": -0.33, "HSE06, relaxed": -0.27}, {"member": "cell 6, site 107", "r²SCAN": -0.81, "HSE06": -0.48, "DD-PBE0": -0.51, "HISS": -0.6}, {"member": "cell 7, site 144", "r²SCAN": -1.31, "HSE06": -1.02, "DD-PBE0": -1.06, "HISS": -1.22, "HSE06, relaxed": -1.03}, {"member": "cell 8, site 127", "r²SCAN": -0.58, "HSE06": -0.24, "DD-PBE0": -0.25, "HISS": -0.25, "HSE06, relaxed": -0.22}], "agreement": {"margin": 0.05, "all methods": {"on_each_member's_sign": {"agree": 8, "disagree": 0}, "on_each_pair's_order": {"agree": 21, "disagree": 0, "too_close_to_tell": 7}}, "HSE06 against r²SCAN": {"on_each_member's_sign": {"agree": 8, "disagree": 0}, "on_each_pair's_order": {"agree": 23, "disagree": 0, "too_close_to_tell": 5}, "mean_difference": 0.329, "mean_absolute_difference_as_percent_of_the_mean_size": 29.4, "mean_absolute_difference_in_changes_between_members_as_percent_of_their_mean_size": 14.0}, "DD-PBE0 against r²SCAN": {"on_each_member's_sign": {"agree": 8, "disagree": 0}, "on_each_pair's_order": {"agree": 23, "disagree": 0, "too_close_to_tell": 5}, "mean_difference": 0.296, "mean_absolute_difference_as_percent_of_the_mean_size": 26.5, "mean_absolute_difference_in_changes_between_members_as_percent_of_their_mean_size": 15.9}, "HISS against r²SCAN": {"on_each_member's_sign": {"agree": 8, "disagree": 0}, "on_each_pair's_order": {"agree": 21, "disagree": 0, "too_close_to_tell": 7}, "mean_difference": 0.189, "mean_absolute_difference_as_percent_of_the_mean_size": 18.7, "mean_absolute_difference_in_changes_between_members_as_percent_of_their_mean_size": 34.1}, "HSE06, relaxed against r²SCAN": {"on_each_member's_sign": {"agree": 7, "disagree": 0}, "on_each_pair's_order": {"agree": 16, "disagree": 0, "too_close_to_tell": 5}, "mean_difference": 0.333, "mean_absolute_difference_as_percent_of_the_mean_size": 28.6, "mean_absolute_difference_in_changes_between_members_as_percent_of_their_mean_size": 19.2}}}, {"quantity": "the formation energy at charge 0, as a whole molecule, in eV", "methods_and_checks": ["Plane-wave PAW DFT in our DFT code, in periodic amorphous cells of about 72 metal atoms that a learned potential quenched and r²SCAN relaxed. r²SCAN found the structures, and the hybrids are single points there. DD-PBE0 has 1/ε∞ of exact exchange, and HISS is a double range-separated hybrid. Each site is an O that was chosen beside its cell's widest void. \"HSE06, relaxed\" is no single point, but has each structure converged again in HSE06. At each charge DFT relaxed starting structures about the site. Where a first round of those gave a form of the wanted sort, with an even number of electrons, a learned potential proposed more. The lowest form of that sort was taken, which needn't be the lowest in the cell. Where hops were searched, it then settled, step by step, into any lower minimum that it reaches with its charge kept, either over less than 0.2 eV or, if that minimum is no hop away, by a way no higher than its lowest hop. The film wasn't annealed about it. Only the neutral molecule was searched, whole or split into two hydroxyls. For those, each H in turn was also tried on every O within 6 Å of the chosen one, so they needn't be neighbours. The first starts lay within about 3.5 Å of the chosen O, and were followed wherever they relaxed to. No dispersion correction was added, which would lower a molecule's energy in the film. Its turning and rattling are treated as harmonic vibrations, which is crude in a wide void. A formation energy counts from the free molecule at rest. A site that has no such form, as one that traps nothing, has no value. At 30 sites of ten such defects in three compositions, r²SCAN's search was repeated with up to twice the starts and other random shakes. Of their 55 forms, 51 kept their energy within 0.05 eV. The other four differed by 0.3 to 0.5 eV (20 to 35% of r²SCAN's mean gap), two each way, so a search can miss a lower form. In cells four times as large, relaxed again in r²SCAN at the lower cutoff and with no new search, 55 formation energies moved by 0.13 eV, and 39 levels by 0.12 (root mean squares; both about 9% of that gap). Those of charged added O, of two holes and of two trapped electrons moved by up to 0.5. At the same structures, 16 r²SCAN levels differed in VASP by 0.04 eV, and 47 formation energies by 0.08 (root mean squares; 3 and 6% of that gap). No energy or level of this defect in an amorphous film was compared with a measurement, so those and their trends with composition are unchecked. In crystals, the enthalpies of making Zn(OH)₂, GaOOH and In(OH)₃ from their metals' oxides and water vapour were compared with measured ones, at 298 K and with r²SCAN's harmonic modes. HSE06's were 20% off (0.14 eV for each H₂O; a root mean square), within our bar of 0.2 eV, DD-PBE0's 19%, HISS's 18% and r²SCAN's 6%. HSE06's changes between metals were off by 97% of the measured changes (0.2 eV), which misses our bar of 50%, mostly as it binds GaOOH's water too weakly. The other hybrids' were about as far off, and r²SCAN's by 25%."], "members": [{"member": "cell 1, site 126", "r²SCAN": -0.69, "HSE06": -0.38, "DD-PBE0": -0.41, "HISS": -0.49, "HSE06, relaxed": -0.38}, {"member": "cell 2, site 89", "r²SCAN": -0.81, "HSE06": -0.54, "DD-PBE0": -0.56, "HISS": -0.61, "HSE06, relaxed": -0.54}, {"member": "cell 3, site 88", "r²SCAN": -0.54, "HSE06": -0.23, "DD-PBE0": -0.26, "HISS": -0.35, "HSE06, relaxed": -0.23}, {"member": "cell 4, site 107", "r²SCAN": -0.87, "HSE06": -0.63, "DD-PBE0": -0.66, "HISS": -0.79, "HSE06, relaxed": -0.62}, {"member": "cell 5, site 151", "r²SCAN": -0.62, "HSE06": -0.28, "DD-PBE0": -0.3, "HISS": -0.35, "HSE06, relaxed": -0.29}, {"member": "cell 6, site 107", "r²SCAN": -0.28, "HSE06": 0.12, "DD-PBE0": 0.1, "HISS": 0.08, "HSE06, relaxed": 0.12}, {"member": "cell 7, site 144", "r²SCAN": -0.37, "HSE06": -0.05, "DD-PBE0": -0.08, "HISS": -0.17, "HSE06, relaxed": -0.05}, {"member": "cell 8, site 127", "r²SCAN": -0.4, "HSE06": -0.11, "DD-PBE0": -0.13, "HISS": -0.2, "HSE06, relaxed": -0.11}], "agreement": {"margin": 0.05, "all methods": {"on_each_member's_sign": {"agree": 6, "disagree": 1, "too_close_to_tell": 1}, "on_each_pair's_order": {"agree": 26, "disagree": 0, "too_close_to_tell": 2}}, "HSE06 against r²SCAN": {"on_each_member's_sign": {"agree": 6, "disagree": 1, "too_close_to_tell": 1}, "on_each_pair's_order": {"agree": 26, "disagree": 0, "too_close_to_tell": 2}, "mean_difference": 0.31, "mean_absolute_difference_as_percent_of_the_mean_size": 54.1, "mean_absolute_difference_in_changes_between_members_as_percent_of_their_mean_size": 21.4}, "DD-PBE0 against r²SCAN": {"on_each_member's_sign": {"agree": 7, "disagree": 1}, "on_each_pair's_order": {"agree": 26, "disagree": 0, "too_close_to_tell": 2}, "mean_difference": 0.285, "mean_absolute_difference_as_percent_of_the_mean_size": 49.8, "mean_absolute_difference_in_changes_between_members_as_percent_of_their_mean_size": 22.0}, "HISS against r²SCAN": {"on_each_member's_sign": {"agree": 7, "disagree": 1}, "on_each_pair's_order": {"agree": 26, "disagree": 0, "too_close_to_tell": 2}, "mean_difference": 0.213, "mean_absolute_difference_as_percent_of_the_mean_size": 37.1, "mean_absolute_difference_in_changes_between_members_as_percent_of_their_mean_size": 32.4}, "HSE06, relaxed against r²SCAN": {"on_each_member's_sign": {"agree": 6, "disagree": 1, "too_close_to_tell": 1}, "on_each_pair's_order": {"agree": 27, "disagree": 0, "too_close_to_tell": 1}, "mean_difference": 0.31, "mean_absolute_difference_as_percent_of_the_mean_size": 54.1, "mean_absolute_difference_in_changes_between_members_as_percent_of_their_mean_size": 19.8}}}, {"quantity": "the energy of the lowest two hydroxyls over the lowest whole molecule's, in eV", "methods_and_checks": ["Plane-wave PAW DFT in our DFT code, in periodic amorphous cells of about 72 metal atoms that a learned potential quenched and r²SCAN relaxed. r²SCAN found the structures, and the hybrids are single points there. DD-PBE0 has 1/ε∞ of exact exchange, and HISS is a double range-separated hybrid. Each site is an O that was chosen beside its cell's widest void. \"HSE06, relaxed\" is no single point, but has each structure converged again in HSE06. At each charge DFT relaxed starting structures about the site. Where a first round of those gave a form of the wanted sort, with an even number of electrons, a learned potential proposed more. The lowest form of that sort was taken, which needn't be the lowest in the cell. Where hops were searched, it then settled, step by step, into any lower minimum that it reaches with its charge kept, either over less than 0.2 eV or, if that minimum is no hop away, by a way no higher than its lowest hop. The film wasn't annealed about it. Only the neutral molecule was searched, whole or split into two hydroxyls. For those, each H in turn was also tried on every O within 6 Å of the chosen one, so they needn't be neighbours. The first starts lay within about 3.5 Å of the chosen O, and were followed wherever they relaxed to. No dispersion correction was added, which would lower a molecule's energy in the film. Its turning and rattling are treated as harmonic vibrations, which is crude in a wide void. A formation energy counts from the free molecule at rest. A site that has no such form, as one that traps nothing, has no value. At 30 sites of ten such defects in three compositions, r²SCAN's search was repeated with up to twice the starts and other random shakes. Of their 55 forms, 51 kept their energy within 0.05 eV. The other four differed by 0.3 to 0.5 eV (20 to 35% of r²SCAN's mean gap), two each way, so a search can miss a lower form. In cells four times as large, relaxed again in r²SCAN at the lower cutoff and with no new search, 55 formation energies moved by 0.13 eV, and 39 levels by 0.12 (root mean squares; both about 9% of that gap). Those of charged added O, of two holes and of two trapped electrons moved by up to 0.5. At the same structures, 16 r²SCAN levels differed in VASP by 0.04 eV, and 47 formation energies by 0.08 (root mean squares; 3 and 6% of that gap). No energy or level of this defect in an amorphous film was compared with a measurement, so those and their trends with composition are unchecked. In crystals, the enthalpies of making Zn(OH)₂, GaOOH and In(OH)₃ from their metals' oxides and water vapour were compared with measured ones, at 298 K and with r²SCAN's harmonic modes. HSE06's were 20% off (0.14 eV for each H₂O; a root mean square), within our bar of 0.2 eV, DD-PBE0's 19%, HISS's 18% and r²SCAN's 6%. HSE06's changes between metals were off by 97% of the measured changes (0.2 eV), which misses our bar of 50%, mostly as it binds GaOOH's water too weakly. The other hybrids' were about as far off, and r²SCAN's by 25%."], "members": [{"member": "cell 1, site 126", "r²SCAN": -0.85, "HSE06": -0.82, "DD-PBE0": -0.83, "HISS": -0.89, "HSE06, relaxed": -0.81}, {"member": "cell 2, site 89", "r²SCAN": -0.49, "HSE06": -0.35, "DD-PBE0": -0.36, "HISS": -0.4, "HSE06, relaxed": -0.33}, {"member": "cell 3, site 88", "r²SCAN": -0.73, "HSE06": -0.82, "DD-PBE0": -0.84, "HISS": -1.0, "HSE06, relaxed": -0.83}, {"member": "cell 4, site 107", "r²SCAN": -0.64, "HSE06": -0.55, "DD-PBE0": -0.55, "HISS": -0.5, "HSE06, relaxed": -0.54}, {"member": "cell 5, site 151", "r²SCAN": -0.01, "HSE06": 0.02, "DD-PBE0": 0.01, "HISS": 0.02, "HSE06, relaxed": 0.01}, {"member": "cell 6, site 107", "r²SCAN": -0.53, "HSE06": -0.6, "DD-PBE0": -0.61, "HISS": -0.68}, {"member": "cell 7, site 144", "r²SCAN": -0.94, "HSE06": -0.97, "DD-PBE0": -0.98, "HISS": -1.05, "HSE06, relaxed": -0.98}, {"member": "cell 8, site 127", "r²SCAN": -0.18, "HSE06": -0.13, "DD-PBE0": -0.12, "HISS": -0.06, "HSE06, relaxed": -0.12}], "agreement": {"margin": 0.05, "all methods": {"on_each_member's_sign": {"agree": 7, "disagree": 0, "too_close_to_tell": 1}, "on_each_pair's_order": {"agree": 24, "disagree": 2, "too_close_to_tell": 2}}, "HSE06 against r²SCAN": {"on_each_member's_sign": {"agree": 7, "disagree": 0, "too_close_to_tell": 1}, "on_each_pair's_order": {"agree": 25, "disagree": 0, "too_close_to_tell": 3}, "mean_difference": 0.0188, "mean_absolute_difference_as_percent_of_the_mean_size": 12.1, "mean_absolute_difference_in_changes_between_members_as_percent_of_their_mean_size": 24.8}, "DD-PBE0 against r²SCAN": {"on_each_member's_sign": {"agree": 7, "disagree": 0, "too_close_to_tell": 1}, "on_each_pair's_order": {"agree": 25, "disagree": 1, "too_close_to_tell": 2}, "mean_difference": 0.0113, "mean_absolute_difference_as_percent_of_the_mean_size": 12.6, "mean_absolute_difference_in_changes_between_members_as_percent_of_their_mean_size": 26.5}, "HISS against r²SCAN": {"on_each_member's_sign": {"agree": 7, "disagree": 0, "too_close_to_tell": 1}, "on_each_pair's_order": {"agree": 24, "disagree": 2, "too_close_to_tell": 2}, "mean_difference": -0.0238, "mean_absolute_difference_as_percent_of_the_mean_size": 21.7, "mean_absolute_difference_in_changes_between_members_as_percent_of_their_mean_size": 45.7}, "HSE06, relaxed against r²SCAN": {"on_each_member's_sign": {"agree": 6, "disagree": 0, "too_close_to_tell": 1}, "on_each_pair's_order": {"agree": 20, "disagree": 0, "too_close_to_tell": 1}, "mean_difference": 0.0343, "mean_absolute_difference_as_percent_of_the_mean_size": 13.5, "mean_absolute_difference_in_changes_between_members_as_percent_of_their_mean_size": 25.2}}}]}